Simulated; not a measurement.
{"formula": "HfPtIn", "space_group": "P-62m", "property": "relaxed structure and formation energy", "method": {"name": "r²SCAN", "program": "dft", "known_error": "On alloys and other crystals with few anions or none in our tests, it missed measured formation enthalpies by 0.05 eV per atom and volumes by 1.5% on average. Its competing phases and elements may have used any of our builds. Put on one zero, their energies agreed within 0.13 meV per atom in nine of ten, but about one magnetic run in fifty ended in another state."}, "notes": ["A learned potential took the relaxation's first steps, and DFT finished it. No distortion of lower symmetry was looked for, except any that an order of spins or orbitals brings, so the crystal may be unstable against one.", "The values with spin–orbit coupling rest on a further run, with no atom moved. All the others leave it out.", "The hull is built from a list of measured and predicted phases of these elements, in the same method. Most of those were relaxed by a learned potential and then loosely by DFT, which in a few left the potential's cell as it was.", "In our tests the cohesive energies of 22 transition metals missed by 0.4 eV per atom on average, and a compound carries its elements' errors in proportion.", "The states at the Fermi level are averaged over about 0.1 eV.", "A label such as Pt1 counts that element's sites, in the structure's order.", "The formation energy is relative to hcp Hf, fcc Pt and tetragonal In."], "values": {"formation_energy_eV_per_atom": -0.851, "energy_above_hull_meV_per_atom": 15, "cohesive_energy_eV_per_atom": 5.66, "band_gap_eV": 0.0, "states_at_fermi_level_per_eV_per_atom": 0.21, "unenhanced_sommerfeld_coefficient_mJ_per_K2_per_mol_of_atoms": 0.5, "density_g_per_cm3": 14.08, "volume_Å3_per_atom": 19.2, "magnetic_order": "none", "formation_energy_with_spin_orbit_eV_per_atom": -0.849, "band_gap_with_spin_orbit_eV": 0.0, "states_at_fermi_level_with_spin_orbit_per_eV_per_atom": 0.22, "dimensions_of_bonding": 3, "is_polar": false, "nearest_neighbours_Å": {"Pt–In": 2.69, "Hf–Pt": 2.91}, "neighbours": {"Hf": "5 Pt (4 at 2.91 and 1 at 2.94 Å), 6 In (2 at 3.08 and 4 at 3.17 Å) and 2 Hf at 3.62 Å", "Pt1": "6 In at 2.69 Å and 3 Hf at 2.94 Å", "Pt2": "3 In at 2.75 Å and 6 Hf at 2.91 Å", "In": "4 Pt (2 at 2.69 and 2 at 2.75 Å) and 6 Hf (2 at 3.08 and 4 at 3.17 Å)"}, "shortest_distances_of_other_pairs_Å": {"In–In": 3.46, "Pt–Pt": 3.62}, "lowest_mixture_of_other_formulas": [{"formula": "Hf2Pt2In", "space_group": "P4_2/mnm", "share_of_atoms": 0.729, "formation_energy_eV_per_atom": -1.033, "structure_is_by_analogy": true}, {"formula": "Hf2In5", "space_group": "P4/mbm", "share_of_atoms": 0.146, "formation_energy_eV_per_atom": -0.251, "structure_is_from": "the Materials Project"}, {"formula": "PtIn2", "space_group": "Fm-3m", "share_of_atoms": 0.125, "formation_energy_eV_per_atom": -0.608, "structure_is_from": "the Materials Project"}], "energy_above_that_mixture_meV_per_atom": 15}, "structure": {"cell": {"a": 7.428, "c": 3.618}, "sites": [["Hf", "3f", 0.3962, 0, 0], ["Pt", "1a", 0, 0, 0], ["Pt", "2d", "1/3", "2/3", 0.5], ["In", "3g", 0.7311, 0, 0.5]], "relaxed_in": "r²SCAN", "before_relaxation": {"source": "a calculated one from the Alexandria database", "space_group": "P-62m", "cell": {"a": 7.499, "c": 3.596}, "sites": [["Hf", "3f", 0.3941, 0, 0], ["Pt", "1a", 0, 0, 0], ["Pt", "2d", "1/3", "2/3", 0.5], ["In", "3g", 0.7294, 0, 0.5]]}}, "notes_on_the_results": {"notes": ["Another structure of this formula, one built by analogy with a form of HfPtAl, in space group P-62c, lies 14 meV per atom below the crystal. That structure has a formation energy of −0.865 eV per atom and 19.1 Å³ per atom, and is listed with 18 atoms in its primitive cell. On its own mesh of k-points, that structure's gap is zero in r²SCAN.", "The relaxed crystal is itself among the listed phases, one built by analogy with a form of HfPtAl.", "No lower state came from starting with parallel spins."]}, "run_times": {"relaxation_and_ground_state": ["The learned potential PET-MAD, first guess at the structure, which DFT may not use (9 atoms): 13 s on 4 vCPUs (Intel Xeon).", "r²SCAN single point, 5 runs (9 atoms): from 14 s (250 k-points, light settings) to 45 s (686 k-points) on 4 vCPUs (Intel Xeon), summing to 2.4 min.", "r²SCAN relaxation (9 atoms, 275 k-points, 5 steps): 53 s on 4 vCPUs (Intel Xeon).", "r²SCAN single point with band energies (9 atoms, 297 k-points, bands at 132 k-points): 19 s on 16 vCPUs (Intel Xeon).", "r²SCAN single point with density of states (9 atoms, 128 k-points, 1,024-point k-mesh for the density of states): 35 s on 4 vCPUs (Intel Xeon).", "r²SCAN+SOC single point with density of states (9 atoms, 128 k-points, 1,024-point k-mesh for the density of states): 15 s on 16 vCPUs (AMD EPYC).", "Together these used 25 vCPU-minutes."]}}